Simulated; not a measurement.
{"formula": "V5W3O20", "space_group": "P1", "property": "Bader charges", "method": {"name": "r²SCAN+U (U = 1 eV on V and 3 eV on W), with Bader's analysis of the density", "program": "our DFT code", "known_error": "In our tests on over 100 crystals, our DFT code's and VASP's mean charges of an element differed by 0.01 e in the median, and by about 0.3 e at most, in perchlorates, where our DFT code's match a calculation with all the electrons."}, "notes": ["Sites are numbered by element in the order of the structure's list, and are given only where an element's atoms differ by 0.05 e or more.", "A Bader charge is not an oxidation state: in a salt it's usually smaller, and in an alloy it also counts how the atoms share the space.", "Our own script averages the atoms' charges, and gives any maximum of the density on a bond between two like atoms of a non-metal or metalloid to those atoms.", "The values leave out spin–orbit coupling.", "The remaining notes are on the crystal's structure and ground state.", "r²SCAN+U can choose the wrong magnetic order, or give one to a crystal that really has none.", "A U can give moments to a compound with one d electron that really has none, as it does the metal SrVO₃, and VO₂, whose ions really pair."], "caution": "The crystal's structure or ground state is in some doubt; see the notes after the results.", "values": {"mean_charges_e": {"V": 2.25, "W": 3.19, "O": -1.04}, "charges_of_unlike_sites_e": {"V1": 2.31, "V2": 2.17, "V3": 2.19, "V4": 2.37, "V5": 2.19, "O1": -1.04, "O2": -1.06, "O3": -0.85, "O4": -0.77, "O5": -0.86, "O6": -0.87, "O7": -0.86, "O8": -1.05, "O9": -1.12, "O10": -1.11, "O11": -1.17, "O12": -1.05, "O13": -1.17, "O14": -1.06, "O15": -1.16, "O16": -1.19, "O17": -1.2, "O18": -1.06, "O19": -0.97, "O20": -1.17}, "mean_basin_volumes_Å3": {"V": 7.1, "W": 9.1, "O": 14.2}}, "structure": {"cell": {"a": 3.942, "b": 7.429, "c": 12.673, "alpha": 73.14, "beta": 89.31, "gamma": 89.91}, "sites": [["V", "1a", 0, 0, 0], ["V", "1a", 0.0118, 0.5112, 0.9829], ["V", "1a", 0.0206, 0.0081, 0.4862], ["V", "1a", 0.8245, 0.3417, 0.8028], ["V", "1a", 0.8318, 0.8564, 0.2914], ["W", "1a", 0.8414, 0.8564, 0.7863], ["W", "1a", 0.8494, 0.3599, 0.2839], ["W", "1a", 0.9937, 0.5047, 0.5007], ["O", "1a", 0.3986, 0.8546, 0.7892], ["O", "1a", 0.4048, 0.3576, 0.2916], ["O", "1a", 0.4067, 0.0088, 0.9874], ["O", "1a", 0.4238, 0.3529, 0.7936], ["O", "1a", 0.4251, 0.857, 0.29], ["O", "1a", 0.4179, 0.507, 0.9887], ["O", "1a", 0.4264, 0.0067, 0.4909], ["O", "1a", 0.438, 0.5054, 0.4963], ["O", "1a", 0.9097, 0.0988, 0.8083], ["O", "1a", 0.9094, 0.2671, 0.9533], ["O", "1a", 0.915, 0.5886, 0.8207], ["O", "1a", 0.9122, 0.4328, 0.1404], ["O", "1a", 0.9168, 0.7842, 0.9524], ["O", "1a", 0.9157, 0.9225, 0.6413], ["O", "1a", 0.9227, 0.7666, 0.4573], ["O", "1a", 0.9228, 0.2787, 0.4628], ["O", "1a", 0.9239, 0.5837, 0.3253], ["O", "1a", 0.9273, 0.4377, 0.6468], ["O", "1a", 0.9268, 0.9329, 0.1365], ["O", "1a", 0.926, 0.0974, 0.3239]], "relaxed_in": "r²SCAN+U (U = 1 eV on V and 3 eV on W)", "starting_structure": "a calculated one from the Alexandria database"}, "ground_state": {"method": "r²SCAN+U", "program": "our DFT code", "energy_above_hull_meV_per_atom": 26, "magnetic_order": "ferromagnetic", "kind_of_order_is_decided_in_this_method": false}, "notes_on_the_results": {"notes": ["The basins leave out 2% of the cell, where the density is under 0.001 electrons per bohr³.", "The remaining notes are on the crystal's structure and ground state.", "The magnetic order is undecided, since the lowest states are too close to rank with confidence.", "The gap depends on the order: in r²SCAN+U and on the same k-points, another state, with opposed spins and no net moment, has a gap that is 0.13 eV wider."]}, "run_times": {"this_property": ["Our DFT code, r²SCAN+U single point with Bader charges (28 atoms, 144 k-points, spin-polarised): 2.2 min on 16 vCPUs (AMD EPYC)."]}}